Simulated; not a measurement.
{"series": "Capture at the levels of Fe_Ga–N_i in wurtzite GaN", "what_changes": "the charge", "about": "These values are gathered from the members' own records, and the series may have further members that aren't given here. A pair of members is compared in the methods that have both. The methods disagree on it if two put it in opposite orders, each by more than any stated margin, and it's otherwise too close to tell if one is within that margin. Signs are counted likewise. A percentage is null where the mean size is within the margin. Agreement between methods doesn't show that they're right.", "quantities": [{"quantity": "the level above the valence band, in eV", "methods_and_checks": ["DFT, in supercells of 120 to 224 sites, with the screened hybrid HSE06, r²SCAN with 1/ε∞ of exact exchange (DD-r²SCAN), the middle-range hybrid HISS and plain r²SCAN. Each has its own band edges and its own curves, along the line between the two charges' minima. A small v is a vacancy. HSE06's levels passed their lab check, missing 55 measured ones, mostly in Si, Ge and GaN, by 0.13 eV on average (10% of the gap), while HISS's and r²SCAN's failed it. HSE06's differences within a host missed by 0.14 eV, nearly their own mean size, its only three in oxides were about 0.4 eV too shallow, and no gate oxide or silicon nitride was checked."], "members": [{"member": "(+2/+1)", "note": "Its own record has further notes. It's outside the gap in r²SCAN.", "HSE06": 0.29, "DD-r²SCAN": 0.41, "HISS": 0.54, "r²SCAN": -0.24}, {"member": "(+1/0)", "note": "Its own record has further notes.", "HSE06": 1.56, "DD-r²SCAN": 1.85, "HISS": 1.97, "r²SCAN": 0.96}, {"member": "(0/-1)", "HSE06": 2.58, "DD-r²SCAN": 2.92, "HISS": 2.75}], "agreement": {"margin": 0.03, "all methods": {"on_each_pair's_order": {"agree": 3, "disagree": 0}}, "DD-r²SCAN against HSE06": {"on_each_member's_sign": {"agree": 3, "disagree": 0}, "on_each_pair's_order": {"agree": 3, "disagree": 0}, "mean_difference": 0.25, "mean_absolute_difference_as_percent_of_the_mean_size": 16.9, "mean_absolute_difference_in_changes_between_members_as_percent_of_their_mean_size": 9.6}, "HISS against HSE06": {"on_each_member's_sign": {"agree": 3, "disagree": 0}, "on_each_pair's_order": {"agree": 3, "disagree": 0}, "mean_difference": 0.277, "mean_absolute_difference_as_percent_of_the_mean_size": 18.7, "mean_absolute_difference_in_changes_between_members_as_percent_of_their_mean_size": 10.5}, "r²SCAN against HSE06": {"on_each_pair's_order": {"disagree": 0}, "mean_difference": -0.565, "mean_absolute_difference_as_percent_of_the_mean_size": 61.1, "mean_absolute_difference_in_changes_between_members_as_percent_of_their_mean_size": 5.5}}}, {"quantity": "the mean of the two charges' relaxation energies, in eV"}, {"quantity": "the classical barrier to capturing an electron, in eV, where the level is in the gap and the curves give one under 2.5", "methods_and_checks": ["DFT, in supercells of 120 to 224 sites, with the screened hybrid HSE06, r²SCAN with 1/ε∞ of exact exchange (DD-r²SCAN), the middle-range hybrid HISS and plain r²SCAN. Each has its own band edges and its own curves, along the line between the two charges' minima. A small v is a vacancy. These missed their lab check: half of 16 in HSE06 were 0.12 to 2.3 eV where the measured activation energy is under 0.09, so a high one doesn't show that the real capture is slow."], "members": [{"member": "(+2/+1)", "note": "Its own record has further notes. HSE06's is not found, as the level stops moving."}, {"member": "(+1/0)", "note": "Its own record has further notes. HISS's rests on an extended curve."}, {"member": "(0/-1)", "HSE06": 0.01, "DD-r²SCAN": 0.04}]}, {"quantity": "the classical barrier to capturing a hole, in eV, where the level is in the gap and the curves give one under 2.5", "methods_and_checks": ["DFT, in supercells of 120 to 224 sites, with the screened hybrid HSE06, r²SCAN with 1/ε∞ of exact exchange (DD-r²SCAN), the middle-range hybrid HISS and plain r²SCAN. Each has its own band edges and its own curves, along the line between the two charges' minima. A small v is a vacancy. These missed their lab check: half of 16 in HSE06 were 0.12 to 2.3 eV where the measured activation energy is under 0.09, so a high one doesn't show that the real capture is slow."], "members": [{"member": "(+2/+1)", "note": "Its own record has further notes.", "DD-r²SCAN": 0.07, "HISS": 0.08}, {"member": "(+1/0)", "note": "Its own record has further notes."}, {"member": "(0/-1)", "note": "HSE06's is over 2.5."}]}]}